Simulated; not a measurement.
{"formula": "GaTaO4", "space_group": "P2/c", "property": "Bader charges", "method": {"name": "r²SCAN, with Bader's analysis of the density", "program": "our DFT code", "known_error": "In our tests on over 100 crystals, our DFT code's and VASP's mean charges of an element differed by 0.01 e in the median, and by about 0.3 e at most, in perchlorates, where our DFT code's match a calculation with all the electrons."}, "notes": ["A Bader charge is not an oxidation state: in a salt it's usually smaller, and in an alloy it also counts how the atoms share the space.", "Our own script averages the atoms' charges, and gives any maximum of the density on a bond between two like atoms of a non-metal or metalloid to those atoms.", "The values leave out spin–orbit coupling.", "The remaining notes are on the crystal's structure and ground state.", "In a wide-gap oxide of Ti, V, Nb, Ta, Mo or W, the gap in r²SCAN is typically 0 to 15% below the measured edge of absorption, by our tests."], "values": {"mean_charges_e": {"Ga": 2.06, "Ta": 3.03, "O": -1.27}, "mean_basin_volumes_Å3": {"Ga": 7.0, "Ta": 9.0, "O": 11.9}}, "structure": {"cell": {"a": 4.595, "b": 5.574, "c": 4.966, "beta": 90.53}, "sites": [["Ga", "2e", 0, 0.1617, 0.25], ["Ta", "2f", 0.5, 0.6797, 0.25], ["O", "4g", 0.229, 0.1139, 0.9207], ["O", "4g", 0.2718, 0.386, 0.4194]], "relaxed_in": "r²SCAN", "starting_structure": "a calculated one from the Materials Cloud three-dimensional crystals database, as copied in the data set Massive Atomic Diversity"}, "ground_state": {"method": "r²SCAN", "program": "our DFT code", "energy_above_hull_meV_per_atom": 0, "magnetic_order": "none"}, "run_times": {"this_property": ["Our DFT code, r²SCAN single point with Bader charges (12 atoms, 300 k-points): 13 s on 4 vCPUs (AMD EPYC)."]}}